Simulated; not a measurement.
{"formula": "RhPd8Au2", "space_group": "C2/m", "property": "plasma frequency and Fermi velocity", "method": {"name": "r²SCAN", "program": "The DFT code and BoltzTraP2 26.3.1", "known_error": "In our tests on 28 metals, its plasma frequencies missed the measured ones by 13% in the median and were mostly too high, most of all in the magnets Fe and FeSn, at 1.7 and 2.6 times the measured."}, "notes": ["BoltzTraP2 interpolated the bands from 7676 irreducible k-points. The sums over the Fermi surface are at 300 K, without spin–orbit coupling. The plasma frequency is Drude's, unscreened. All electrons are taken to have one mean free path λ, which isn't calculated. Correlations that make electrons heavier are left out.", "These are the figures of the magnetic order that is given, and can change much with that order.", "The remaining notes are on the crystal's structure and ground state.", "The magnetic orders were compared without spin–orbit coupling, which is strong on Rh, and can change which is lowest.", "r²SCAN can give a metal moments that are too large, or that the real one lacks, and can choose the wrong order."], "structure": {"cell": {"a": 14.235, "b": 3.925, "c": 6.264, "beta": 105.34}, "sites": [["Rh", "2a", 0, 0, 0], ["Pd", "4i", 0.0894, 0, 0.4524], ["Pd", "4i", 0.1798, 0, 0.9057], ["Pd", "4i", 0.274, 0, 0.3642], ["Pd", "4i", 0.4553, 0, 0.2732], ["Au", "4i", 0.3636, 0, 0.8201]], "relaxed_in": "r²SCAN", "starting_structure": "a calculated one from the Alexandria database"}, "values": {"plasma_frequency_eV": 4.89, "rms_fermi_velocity_1e5_m_per_s": 3.79, "resistivity_times_mean_free_path_1e-16_ohm_m2": 10.9, "lowest_plasma_frequency_eV": 4.73, "highest_plasma_frequency_eV": 5.02, "resistivity_times_mean_free_path_along_best_axis_1e-16_ohm_m2": 9.94, "resistivity_times_mean_free_path_along_worst_axis_1e-16_ohm_m2": 12.1, "spin_polarisation_of_current_percent": 46}, "ground_state": {"method": "r²SCAN", "program": "dft", "energy_above_hull_meV_per_atom": 41, "magnetic_order": "ferromagnetic"}, "notes_on_the_results": {"notes": ["The plasma frequency is 5.02 eV along b, 4.92 at 26° from [101] and 4.73 at 18° from [10−1], with a root mean square of 4.89.", "The resistivity times λ is 9.94 × 10⁻¹⁶ Ω m² along b, 10.9 at 18° from the normal to the bc plane and 12.1 at 18° from c, with a harmonic mean of 10.9.", "The mean plasma frequency is 4.18 eV for the majority spin and 2.55 eV for the minority spin, which add in squares. In these sums the two spins have 0.13 and 0.85 states per eV and atom, with root-mean-square velocities of 8.98 and 2.12 × 10⁵ m/s. With one relaxation time, the current's spin polarisation is 46%, in favour of the majority spin."]}, "run_times": {"this_property": ["r²SCAN single point with band energies, 37 runs (11 atoms, 600 k-points, spin-polarised): from 28 s (bands at 383 k-points) to 2.4 min (bands at 320 k-points) on 16 vCPUs, summing to 47 min.", "BoltzTraP2, band interpolation and Boltzmann transport, 4 runs (11 atoms): from 24 s (21 bands, 128 irreducible k-points) to 89 s (21 bands, 2,740 irreducible k-points) on 4 vCPUs (AMD EPYC), summing to 3.1 min.", "BoltzTraP2, band interpolation and Boltzmann transport (11 atoms, 22 bands, 7,676 irreducible k-points): 4.1 min on 32 vCPUs (Intel Xeon).", "Together these used 15 vCPU-hours."]}}